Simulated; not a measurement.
{"formula": "Cu3Se8", "space_group": "R-3", "property": "relaxed structure and formation energy", "method": {"name": "r²SCAN", "program": "dft", "known_error": "On compounds other than oxides and halides in our tests, it missed measured formation enthalpies by 0.06 eV per atom and volumes by 1.6% on average. Its competing phases and elements may have used any of our builds. Put on one zero, their energies agreed within 0.13 meV per atom in nine of ten, but about one magnetic run in fifty ended in another state."}, "notes": ["A learned potential took the relaxation's first steps, and DFT finished it. No distortion of lower symmetry was looked for, except any that an order of spins or orbitals brings, so the crystal may be unstable against one.", "The hull is built from a list of measured and predicted phases of these elements, in the same method. Most of those were relaxed by a learned potential and then loosely by DFT, which in a few left the potential's cell as it was.", "In our tests the cohesive energies of 22 transition metals missed by 0.4 eV per atom on average, and a compound carries its elements' errors in proportion.", "The states at the Fermi level are averaged over about 0.1 eV.", "A label such as Se1 counts that element's sites, in the structure's order.", "The formation energy is relative to fcc Cu and trigonal Se.", "Our list of phases has no other structure of this formula, so none was compared."], "values": {"formation_energy_eV_per_atom": -0.035, "energy_above_hull_meV_per_atom": 76, "cohesive_energy_eV_per_atom": 2.94, "band_gap_eV": 0.0, "states_at_fermi_level_per_eV_per_atom": 0.77, "unenhanced_sommerfeld_coefficient_mJ_per_K2_per_mol_of_atoms": 1.82, "density_g_per_cm3": 6.02, "volume_Å3_per_atom": 20.61, "magnetic_order": "none", "dimensions_of_bonding": 3, "is_polar": false, "nearest_neighbours_Å": {"Se–Se": 2.31, "Cu–Se": 2.55}, "neighbours": {"Cu": "6 Se (4 at 2.55 and 2 at 2.57 Å) [CuSe₆ octahedron, angles 85 to 95°]", "Se1": "1 Se at 2.33 Å and 3 Cu at 2.57 Å", "Se2": "1 Se at 2.31 Å and 2 Cu at 2.55 Å"}, "lowest_mixture_of_other_formulas": [{"formula": "CuSe", "space_group": "P-3m1", "share_of_atoms": 0.545, "formation_energy_eV_per_atom": -0.203, "structure_is_from": "our own calculations"}, {"formula": "Se", "share_of_atoms": 0.455}], "energy_above_that_mixture_meV_per_atom": 76}, "structure": {"cell": {"a": 8.698, "c": 10.381}, "sites": [["Cu", "9d", 0.5, 0, 0.5], ["Se", "6c", 0, 0, 0.1122], ["Se", "18f", 0.0222, 0.2626, 0.3708]], "relaxed_in": "r²SCAN", "before_relaxation": {"source": "a calculated one from the Alexandria database", "space_group": "R-3", "cell": {"a": 8.762, "c": 10.385}, "sites": [["Cu", "9d", 0.5, 0, 0.5], ["Se", "6c", 0, 0, 0.1136], ["Se", "18f", 0.022, 0.2619, 0.3735]]}}, "notes_on_the_results": {"notes": ["Through its 6 Se, Cu shares corners with 8 Cu (Cu–Se–Cu 114 to 115°).", "No lower state came from starting with parallel or opposed spins."]}, "run_times": {"relaxation_and_ground_state": ["The learned potential PET-MAD, first guess at the structure, which DFT may not use (11 atoms): 15 s on 4 vCPUs (Intel Xeon).", "r²SCAN single point, 5 runs (11 atoms): from 16 s (128 k-points, light settings) to 35 s (128 k-points, spin-polarised, light settings) on 4 vCPUs (Intel Xeon), summing to 2.2 min.", "r²SCAN single point, 4 runs: from 6 s (11 atoms, 432 k-points) to 22 s (11 atoms, 128 k-points, spin-polarised, light settings) on 16 vCPUs, summing to 55 s.", "r²SCAN relaxation (11 atoms, 196 k-points, 5 steps): 23 s on 16 vCPUs (Intel Xeon).", "r²SCAN single point with band energies (11 atoms, 250 k-points, bands at 178 k-points): 10 s on 16 vCPUs (AMD EPYC).", "Together these used 33 vCPU-minutes."]}}